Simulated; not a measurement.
{"formula": "AgTeSe3", "space_group": "C2/m", "property": "orbital make-up of the electronic states", "method": {"name": "r²SCAN+rVV10, with Löwdin's projections of the states", "program": "our DFT code", "known_error": "In our tests on 61 crystals, our DFT code and VASP agreed within 0.05 eV on a centre and 1 point on a share nine times in ten, but another choice of orbitals often changes a share by 10 to 60% of itself, and typically moves a centre by 0.1 eV, or by 0.3 for an early metal's d and 0.7 for a metal's p."}, "notes": ["Our DFT code projects the states on free atoms' orbitals, made orthogonal by Löwdin's method, and our own script averages over energy, so counts and shares are approximate.", "A shell's centre is the mean energy of the middle 80% of its filled states, over all its element's atoms, and its marks are the means around their 10% and 90% points. Its count includes its share of the bonds, so a formally empty shell has one too.", "Energies are from the Fermi level, and states are counted down to −12 eV, or −17 for Te 5s, Te 5p and Se 4p. A shell may have gaps between its marks, so its centre is a mean and needn't be a level. Weight in a distant band can pull a mark far out, and the centre too.", "Densities of states are of both spins, and are converged to about 5%, except beside narrow peaks and in dips. Those at the Fermi level are averaged over about 0.1 eV, so beside a steep edge they take in its tail.", "The rest of the states lies in shells that aren't named, such as most elements' outer s, or in no orbital, as between the atoms. Most metals' empty p shells aren't projected on, so their neighbours' counts and shares take in part of that weight.", "These states are calculated without spin–orbit coupling, which would split Se 4p and Te 5p.", "The remaining notes are on the crystal's structure and ground state.", "r²SCAN+rVV10 puts Cu's and Ag's filled d levels too high, so such a compound's gap is typically 0.6 to 1.1 eV too narrow, and can close."], "values": {"filled_shells": {"Ag 4d": {"electrons_per_atom": 9.8, "centre_eV": -4.12, "lower_mark_eV": -5.1, "upper_mark_eV": -2.7}, "Te 5s": {"electrons_per_atom": 1.9, "centre_eV": -12.0, "lower_mark_eV": -15.1, "upper_mark_eV": -5.7}, "Te 5p": {"electrons_per_atom": 3.5, "centre_eV": -4.44, "lower_mark_eV": null, "upper_mark_eV": -1.6}, "Se 4p": {"electrons_per_atom": 4.3, "centre_eV": -3.6, "lower_mark_eV": -6.8, "upper_mark_eV": -1.2}}, "states_at_the_fermi_level_per_eV_per_atom": 0.064, "mean_states_per_eV_per_atom_in_ranges_from_the_fermi_level": {"−1.5 to 0 eV": 0.39, "−0.3 to 0 eV": 0.12, "0 to 0.3 eV": 0.058, "0 to 1.5 eV": 0.45}, "shares_at_the_fermi_level_percent": {"Se 4p": 73, "Te 5p": 11, "Ag 4d": 9, "the rest": 6}, "states_at_the_fermi_level_per_eV_per_atom_of_its_element": {"Ag 4d": 0.029, "Te 5s": 0.001, "Te 5p": 0.036, "Se 4p": 0.079}}, "structure": {"cell": {"a": 15.283, "b": 3.945, "c": 9.763, "beta": 120.17}, "sites": [["Ag", "4i", 0.1723, 0, 0.0653], ["Te", "4i", 0.134, 0, 0.5101], ["Se", "4i", 0.3438, 0, 0.687], ["Se", "4i", 0.3596, 0, 0.2853], ["Se", "4i", 0.4618, 0, 0.0834]], "relaxed_in": "r²SCAN+rVV10", "starting_structure": "a calculated one from the Alexandria database"}, "ground_state": {"method": "r²SCAN+rVV10", "program": "our DFT code", "energy_above_hull_meV_per_atom": 76, "magnetic_order": "none"}, "notes_on_the_results": {"notes": ["Part of Te 5p lies far down, among the s bands, which pull its lower mark down to −9.2 eV, so that isn't given as a value.", "Within 1.5 eV of the Fermi level the density of states, per eV and atom and averaged over about 0.1 eV, is highest (0.98) at −1.45 eV. Within 1.5 eV of the Fermi level it is lowest (0.044) at +0.05 eV.", "The remaining notes are on the crystal's structure and ground state.", "The crystal's relaxation began in space group P-1 with 10 atoms in the primitive cell, and ended within 0.03 Å of the higher symmetry of space group C2/m."]}, "run_times": {"this_property": ["Our DFT code, r²SCAN+rVV10 single point with density of states (10 atoms, 225 k-points, 1,224-point k-mesh for the density of states): 80 s on 16 vCPUs (AMD EPYC)."]}}